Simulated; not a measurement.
{"formula": "RbCl", "space_group": "Fm-3m", "property": "the band gap in LAK, TASK, mTASK or HLE17, semilocal stand-ins for a hybrid", "method": {"name": "a meta-GGA made for gaps, starting from the crystal as relaxed in r²SCAN+rVV10", "program": "VASP 6.6.1", "settings": {"functional": "LAK"}, "run_in": "LAK", "in_general": "Each meta-GGA is self-consistent on the ground state's structure and magnetic order, without spin–orbit coupling. In our tests against measured gaps, mean errors for s–p semiconductors and wide-gap insulators were: TASK +0.1 and −0.5 eV, mTASK +0.4 and +0.5, LAK −0.2 and −2.4, HLE17 −0.3 and −1.7, and r²SCAN −0.6 and −2.5. All were low for oxides with empty d shells, and TASK averaged −0.7 in oxides and fluorides. VASP gives the levels, and our own scripts find the band edges. Any check in GPAW calls Libxc through a wrapper of our own for LAK and HLE17, and makes some of its PAW files afresh."}, "structure": {"cell": {"a": 6.547}, "sites": [["Rb", "4a", 0, 0, 0], ["Cl", "4b", 0.5, 0.5, 0.5]], "relaxed_in": "r²SCAN+rVV10", "starting_structure": "a measured one from the Crystallography Open Database"}, "values": {"band_gap_in_LAK_in_eV": 5.48, "excess_of_the_least_direct_gap_over_the_band_gap_in_LAK_in_eV": 0}, "notes_on_the_results": {"notes": ["Band gap in LAK, by VASP, on the structure that r²SCAN+rVV10 gave: 5.48 eV, direct, at Γ.", "Band gap in r²SCAN+rVV10 itself, by our DFT code in the ground state: 5.53 eV, direct, at Γ."]}, "run_times": {"this_calculation": ["VASP, LAK ground state and band-edge search (2 atoms, 5×5×5 k-mesh): 28 s on 16 vCPUs (AMD EPYC)."]}}